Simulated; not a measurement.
{"formula": "VBO3", "space_group": "R-3c", "property": "relaxed structure and ground state", "method": {"name": "vdW-DF-cx", "program": "VASP 6.6.1", "in_general": "The crystal is relaxed with density functional theory in VASP, a plane-wave PAW code, using vdW-DF-cx, a nonlocal van der Waals functional, with spin. DFT starts from a learned potential's guess (PET-MAD or PET-OMat) where that lies near the starting structure, and from the starting structure too where the guess goes far. A few collinear magnetic orders are tried wherever a moment survives, and the relaxation keeps the starting symmetry unless such an order lowers it. All this is at 0 K, for perfectly ordered crystals, without zero-point energy, spin–orbit coupling or a Hubbard U. VASP gives the energies, forces and stresses, and our own optimiser moves the atoms and the cell, with the stress corrected for the finite cutoff.", "caveats": ["This functional's exchange is a GGA's, which makes a magnetic insulator's gap far too narrow, or closes it. In our test rev-vdW-DF2 gave NiCl₂ 1.0 eV, where HSE06 gave 4.2.", "The ground state's runs didn't search the filling of the open d or f shell, so a state of lower energy, perhaps with a gap, may have been missed."]}, "notes": ["This functional's exchange is a GGA's, which makes a magnetic insulator's gap far too narrow, or closes it. In our test rev-vdW-DF2 gave NiCl₂ 1.0 eV, where HSE06 gave 4.2."], "values": {"volume_Å3_per_atom": 8.85, "density_g_per_cm3": 4.12, "formation_energy_eV_per_atom": -2.411, "band_gap_eV": 0.0, "magnetic_order": "ferromagnetic", "net_spin_moment_μB_per_formula_unit": 2.0, "largest_atomic_spin_moment_μB": 1.57}, "structure": {"cell": {"a": 4.614, "c": 14.396}, "sites": [["V", "6b", 0, 0, 0], ["B", "6a", 0, 0, 0.25], ["O", "18e", 0.3008, 0, 0.25]], "relaxed_in": "vdW-DF-cx", "starting_structure": "a measured one from the Crystallography Open Database", "before_relaxation": {"space_group": "R-3c", "cell": {"a": 4.62, "c": 14.509}, "sites": [["V", "6b", 0, 0, 0], ["B", "6a", 0, 0, 0.25], ["O", "18e", 0.3003, 0, 0.25]]}}, "measured": ["Measured at an unlisted temperature: a = 4.620 Å and c = 14.509 Å (Huppertz and Haberer, Zeitschrift für Naturforschung B 63, 713, 2008; COD 7209472). That crystal was made under high pressure. The relaxed volume is 1.0% smaller. In the measured cell, the relaxed fractional coordinates put every atom within 0.01 Å of its measured place."], "notes_on_the_results": {"notes": ["Relaxed VBO₃: space group R-3c, 10 atoms in the primitive cell, 8.85 Å³ per atom, 4.12 g/cm³", "Neighbours: V has 6 O at 2.01 Å [VO₆ octahedron]. B has 3 O at 1.39 Å. O has 1 B at 1.39 Å and 2 V at 2.01 Å. The shortest V–V distance is 3.58 Å.", "Formation energy: −2.411 eV per atom, from bcc V (space group Im-3m), α-rhombohedral B (space group R-3m) and O₂ molecules.", "Magnetism: ferromagnetic, with a net moment of 2.00 μB per formula unit (μ₀M = 0.527 T). The moments within atomic spheres, whose radii are about 0.4 of each atom's shortest bond and so grow with it, are V 1.57 μB.", "This is the lowest state found from eight collinear starts. On the structure relaxed from parallel spins, rougher runs with fewer k-points give the states these energies in meV per V, by the share of V–V pairs that are opposed: parallel, 0; 1/6 at 3.58 Å and 1/3 at 4.61 Å, +25; 1/3 at 3.58 Å and 2/3 at 4.61 Å, +51; half at 3.58 Å and 2/3 at 4.61 Å, +66; all at 3.58 Å and none at 4.61 Å, +131. With each relaxed and with the full k-points, the best other state of short period lies 49 meV per V higher. An order that turns over less often, as with two layers up and two down, or unevenly, as with one spin in four, lies closer to parallel spins, at +24 meV per V with the full k-points, but isn't counted as the best other state. The list leaves out further states, from +69 up.", "The V ions lie on a symmetry axis with their d level partly filled, and no run started from a Jahn–Teller distortion that alternates from ion to ion. So vdW-DF-cx could have missed a gap that needs such a distortion, or an order of the orbitals or charges.", "Band gap (vdW-DF-cx): none, so it is a metal. The density of states at the Fermi level, averaged over about 0.1 eV, is 0.37 per eV per atom. Its spin polarisation is 100%, in favour of the majority spin. It is a half-metal: the minority spin has a gap of 4.01 eV, with the Fermi level 2.83 eV above the gap's lower edge."]}, "run_times": {"this_calculation": ["The learned potential PET-OMat, first guess at the structure, which DFT may not use (10 atoms): 8 s on 4 vCPUs (AMD EPYC).", "VASP, vdW-DF-cx single point, 8 runs (10 atoms): from 31 s (196 k-points, light settings) to 3.1 min (675 k-points, spin-polarised) on 16 vCPUs, summing to 11 min.", "VASP, vdW-DF-cx single point, 7 runs (spin-polarised): from 75 s (20 atoms, 98 k-points, light settings) to 20 min (40 atoms, 216 k-points) on 32 vCPUs, summing to 42 min.", "The learned potential PET-OMat, finite-difference Hessian to precondition DFT's relaxation, 4 runs: from 8 s to 13 s (both of those: 20 atoms) on 4 vCPUs, summing to 39 s.", "VASP, vdW-DF-cx relaxation (10 atoms, 245 k-points, spin-polarised, 4 steps): 3.3 min on 16 vCPUs (Intel Xeon).", "VASP, vdW-DF-cx relaxation, 3 runs (spin-polarised): from 7.5 min (20 atoms, 120 k-points, 3 steps) to 32 min (40 atoms, 72 k-points, 4 steps) on 32 vCPUs, summing to 53 min.", "VASP, vdW-DF-cx single point with band energies (10 atoms, 864 k-points, bands at 174 k-points, spin-polarised): 5.7 min on 16 vCPUs (Intel Xeon).", "Together these used 56 vCPU-hours."]}}